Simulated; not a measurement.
{"formula": "Ca2PdZn3", "space_group": "R-3m", "property": "relaxed structure and formation energy", "method": {"name": "r²SCAN", "program": "dft", "known_error": "On alloys and other crystals with few anions or none in our tests, it missed measured formation enthalpies by 0.05 eV per atom and volumes by 1.5% on average. Its competing phases and elements may have used any of our builds. Put on one zero, their energies agreed within 0.13 meV per atom in nine of ten, but about one magnetic run in fifty ended in another state."}, "notes": ["A learned potential took the relaxation's first steps, and DFT finished it. No distortion of lower symmetry was looked for, except any that an order of spins or orbitals brings, so the crystal may be unstable against one.", "The hull is built from a list of measured and predicted phases of these elements, in the same method. Most of those were relaxed by a learned potential and then loosely by DFT, which in a few left the potential's cell as it was.", "In our tests the cohesive energies of 22 transition metals missed by 0.4 eV per atom on average, and a compound carries its elements' errors in proportion.", "The states at the Fermi level are averaged over about 0.1 eV.", "The formation energy is relative to fcc Ca, fcc Pd (ferromagnetic in r²SCAN, unlike the real metal; the moments lower that metal by about 10 meV per Pd atom) and hcp Zn.", "Our list of phases has no other structure of this formula, so none was compared."], "values": {"formation_energy_eV_per_atom": -0.444, "energy_above_hull_meV_per_atom": 36, "cohesive_energy_eV_per_atom": 2.56, "band_gap_eV": 0.0, "states_at_fermi_level_per_eV_per_atom": 0.55, "unenhanced_sommerfeld_coefficient_mJ_per_K2_per_mol_of_atoms": 1.3, "density_g_per_cm3": 5.54, "volume_Å3_per_atom": 19.14, "magnetic_order": "none", "dimensions_of_bonding": 3, "is_polar": false, "nearest_neighbours_Å": {"Zn–Zn": 2.7, "Pd–Zn": 2.75, "Ca–Pd": 3.17}, "neighbours": {"Ca": "3 Pd at 3.17 Å, 9 Zn (6 at 3.20 and 3 at 3.22 Å) and 4 Ca (3 at 3.31 and 1 at 3.42 Å)", "Pd": "6 Zn at 2.75 Å and 6 Ca at 3.17 Å [icosahedron]", "Zn": "4 Zn at 2.70 Å, 2 Pd at 2.75 Å and 6 Ca (4 at 3.20 and 2 at 3.22 Å) [icosahedron]"}, "lowest_mixture_of_other_formulas": [{"formula": "CaZn2", "space_group": "Imma", "share_of_atoms": 0.5, "formation_energy_eV_per_atom": -0.318, "structure_is_from": "the Materials Project"}, {"formula": "CaPdZn", "space_group": "Pnma", "share_of_atoms": 0.5, "formation_energy_eV_per_atom": -0.642, "structure_is_from": "the Materials Project"}], "energy_above_that_mixture_meV_per_atom": 36}, "structure": {"cell": {"a": 5.407, "c": 13.603}, "sites": [["Ca", "6c", 0, 0, 0.3741], ["Pd", "3a", 0, 0, 0], ["Zn", "9d", 0.5, 0, 0.5]], "relaxed_in": "r²SCAN", "before_relaxation": {"source": "a calculated one from the Alexandria database", "space_group": "C2/m", "cell": {"a": 9.357, "b": 5.486, "c": 5.583, "beta": 124.15}, "sites": [["Ca", "4i", 0.3737, 0, 0.1221], ["Pd", "2a", 0, 0, 0], ["Zn", "2c", 0, 0, 0.5], ["Zn", "4f", 0.25, 0.25, 0.5]]}}, "notes_on_the_results": {"notes": ["The crystal's relaxation began in space group C2/m with 6 atoms in the primitive cell, and ended within 0.03 Å of the higher symmetry of space group R-3m.", "No lower state came from starting with parallel or opposed spins."]}, "run_times": {"relaxation_and_ground_state": ["The learned potential PET-MAD, first guess at the structure, which DFT may not use (6 atoms): 15 s on 4 vCPUs (Intel Xeon).", "r²SCAN single point, 11 runs: from 7 s (6 atoms, 7×7×7 k-mesh, light settings) to 29 s (12 atoms, 200 k-points, spin-polarised, light settings) on 4 vCPUs (AMD EPYC), summing to 2.3 min.", "r²SCAN single point, 2 runs (12 atoms, spin-polarised, light settings): 16 s (200 k-points) and 18 s (216 k-points) on 16 vCPUs (AMD EPYC).", "r²SCAN relaxation, 2 runs (6 atoms): 9 s (9×9×9 k-mesh, 5 steps) and 10 s (7×7×7 k-mesh, 6 steps) on 16 vCPUs (AMD EPYC).", "r²SCAN single point with band energies (6 atoms, 432 k-points, bands at 189 k-points): 14 s on 4 vCPUs (AMD EPYC).", "Together these used 25 vCPU-minutes."]}}